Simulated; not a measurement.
{"formula": "C2H6O2", "space_group": "P2_12_12_1", "property": "point defect", "of": {"defect": "F on O's site", "site": ["O", "4a", 0.2318, 0.5056, 0.6502]}, "method": {"name": "DD-RSH-CAM supercell at one k-point, with the atoms held where r²SCAN+rVV10 left them after a search in PBEsol, and corrected for its size", "program": "VASP 6.6.1, with our DFT code for the band gap and the permittivities, and pydefect 0.10.1 for the correction", "known_error": "Seventeen donors' levels were 0.19 eV from measured ones on average, but the six deeper than 0.1 eV were 0.4 off and the worst 1.7."}, "notes": ["Only the nearest neighbours are listed, so longer bonds may be left out.", "In our tests on nine oxides of Zn, Cd or main-group metals, DD-RSH-CAM's gap was always wider than the measured one, by 0.7 eV on average. So this gap may be too wide, and levels may lie nearer one edge or both than is given.", "The remaining notes are on the crystal's structure and ground state.", "In a crystal of molecules, the gap in r²SCAN+rVV10 was typically 35 to 45% narrower than by G₀W₀ in our tests."], "caution": "Some of these results are doubtful; see the notes after them.", "structure": {"cell": {"a": 4.803, "b": 6.724, "c": 9.124}, "sites": [["C", "4a", 0.0257, -0.0099, 0.3712], ["C", "4a", 0.1009, 0.9786, 0.5315], ["H", "4a", 0.0122, 0.8437, 0.5798], ["H", "4a", 0.0934, 0.6014, 0.8026], ["H", "4a", 0.1069, 0.8591, 0.3144], ["H", "4a", 0.122, 0.1219, 0.3224], ["H", "4a", 0.1612, 0.3726, 0.6228], ["H", "4a", 0.1717, 0.0289, 0.0421], ["O", "4a", 0.0054, 0.649, 0.894], ["O", "4a", 0.2318, 0.5056, 0.6502]], "relaxed_in": "r²SCAN+rVV10", "starting_structure": "a measured one from the Crystallography Open Database"}, "values": {"host_band_gap_eV": 10.5, "stable_charges": [1, -1], "transition_levels": [{"charges": "+1/-1", "above_valence_band_eV": 5.35, "below_conduction_band_eV": 5.14}]}, "ground_state": {"method": "r²SCAN+rVV10", "program": "our DFT code", "energy_above_hull_meV_per_atom": 157, "magnetic_order": "none"}, "notes_on_the_results": {"notes": ["Charges from +1 to −1 were calculated, in a supercell of 160 atoms whose images lie 11.3 Å apart. There, at one mean-value k-point, away from Γ, VASP relaxed ten defect structures with PBEsol, and then, with r²SCAN+rVV10, the best at each charge that the defect held. A relaxation stops, often at its first step in the second functional, once it is predicted to gain under 4 meV more in the first or 8 meV in the second, and that gain is counted. One that runs out of steps may have up to 50 meV left. The size correction (after Kumagai and Oba) uses a static permittivity of 2.9 to 3.4 by axis. Of two sites it is on the one that is lowest at a charge of +1, by 0.03 eV in PBEsol. Its other charges were started only there, and on another site its levels may differ.", "VASP then ran DD-RSH-CAM on three of the defect's structures and on the perfect cell, with the atoms held. Those are the states that were stable in r²SCAN or might become so, and the hybrid hasn't tested any other charge. The valence-band top is the perfect cell's highest level, moved by r²SCAN's step from its k-point to the true top, and the gap of 10.5 eV is DD-RSH-CAM's by our DFT code. DD-RSH-CAM's share of exact exchange falls from 100% at short range to 42% at long range, which is the inverse of the crystal's electronic permittivity, and is half way between at 0.3 Å.", "As the Fermi level rises through the gap, the defect's charge goes from +1 to −1. (+1/−1) lies 5.35 eV above the valence-band top and 5.14 eV below the conduction-band bottom. It takes more than one electron at once (negative U), and there the charge 0 lies 0.44 eV higher.", "Counting from the valence-band top, the study from r²SCAN+rVV10's energies, in HSE06's gap of 7.4 eV, has (+1/−1) at 3.14 eV. That puts (+1/−1) 4.30 eV below HSE06's conduction-band bottom.", "At a charge of +1, it has 1 C at 1.45 Å, where O had 1 H at 0.99 Å and 1 C at 1.43 Å (of which 1 H is now 1.88 Å away), and 2 H atoms have moved 0.7 to 0.9 Å away from the defect's site. At a charge of −1, it has 1 H at 1.23 Å, where O had 1 H at 0.99 Å (of which 1 H is now 2.21 Å away), and lies 1.3 Å off the site, and one H atom has moved 1.0 Å off its site.", "At a charge of +1, DD-RSH-CAM leaves a force of 1.9 eV/Å, net of any in the perfect cell, on an atom, so that state might gain up to some tenths of an eV by relaxing.", "The remaining notes are on the crystal's structure and ground state.", "Its volume ends 8% smaller than in the measured structure from which it began. The calculation leaves out thermal and zero-point expansion."]}, "run_times": {"this_property": ["Our DFT code, r²SCAN DFPT permittivity and Born charges with their ground state (40 atoms, 36 k-points, further k-points of its own for the field's response): 14 s on 16 vCPUs (Intel Xeon).", "Our DFT code, RPA@r²SCAN dielectric matrix at one q-point with its ground state (40 atoms, 2 k-points, 1,229 empty bands, 150 eV screening cutoff): 15 s on 16 vCPUs (AMD EPYC).", "Our DFT code, DD-RSH-CAM single point (40 atoms, 16 k-points): 57 s on 16 vCPUs (Intel Xeon).", "Our DFT code, DD-RSH-CAM's screened stand-in single point with band energies (40 atoms, 16 k-points, bands at 1 k-point): 92 s on 16 vCPUs (Intel Xeon).", "Our DFT code, r²SCAN single point (40 atoms, 36 k-points): 8 s on 4 vCPUs (Intel Xeon).", "Our DFT code, r²SCAN single point (40 atoms, 120 k-points): 8 s on 16 vCPUs (AMD EPYC).", "Our DFT code, r²SCAN single point with band energies, 2 runs (40 atoms): 10 s (90 k-points, bands at 4 k-points) and 13 s (36 k-points, bands at 69 k-points) on 16 vCPUs.", "Our DFT code, r²SCAN single point with band energies (40 atoms, 36 k-points, bands at 10 k-points): 17 s on 4 vCPUs (Intel Xeon).", "Our DFT code, HSE06 single point with band energies (40 atoms, 16 k-points, bands at 1 k-point): 62 s on 16 vCPUs (Intel Xeon).", "Our DFT code, r²SCAN DFPT Γ-point phonons, permittivity and Born charges with their ground state (40 atoms, 36 k-points, further k-points of its own for the field's response): 67 s on 16 vCPUs (Intel Xeon).", "pydefect, finite-size charge corrections, 11 runs: 2 to 3 s each on 4 vCPUs, summing to 29 s.", "Its runs, timed or not, include those on the perfect crystal, and the semilocal search for the defect's structures."]}}